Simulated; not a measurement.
{"formula": "NaAuGe", "space_group": "Imm2", "property": "Seebeck coefficient against doping and temperature", "of": {"carriers": "electrons"}, "method": {"name": "Boltzmann equation at a constant relaxation time, on HSE06's bands with spin–orbit coupling, as our own script fitted them to its levels and r²SCAN's", "program": "The DFT code and BoltzTraP2 26.3.1", "known_error": "In our tests on five undoped semimetals at 300 K, it had the wrong sign in two, and missed the measured coefficients by 8 to 79 μV/K, while it gave another, Fe₂VAl, a false gap of about 1 eV. In later tests with the DFT code on ScAs and WSi₂, whose bands overlap by over 1 eV, it had the right signs, and missed their small coefficients by up to 7 μV/K. Our only test on a doped crystal whose bands overlap by over 0.1 eV in r²SCAN was Cu₃SbSe₄, which is really a semiconductor, and there it missed measured coefficients by up to 370 μV/K."}, "notes": ["Each mass is that of one parabolic band with as many electrons and the same conductivity or Seebeck coefficient. Those are of the electrons alone, and count the undoped crystal's own among them. The Seebeck mass is null where no such band was found.", "The values without an axis are for grains of all orientations side by side.", "While one sign of carrier conducts, the coefficient depends on how the relaxation time changes with energy, and not on its length. The second set of values has scattering in proportion to the density of states, which in doped crystals missed measurements by more, nearly always falling short, and sometimes had the wrong sign. Among undoped semimetals it had the measured sign in CoSi, NbP, NbAs, TaAs and ScAs, but on r²SCAN's bands not in Fe₂VAl.", "Doping only moves the Fermi level in the static crystal's bands, which is crude at 10²¹ per cm³. Phonon drag and polarons are left out, and whether the crystal can be so doped or so heated isn't calculated."], "caution": "Some of these results are doubtful; see the notes after them.", "structure": {"cell": {"a": 4.429, "b": 7.237, "c": 7.54}, "sites": [["Na", "2a", 0, 0, 0], ["Na", "2b", 0, 0.5, 0.1224], ["Au", "4d", 0, 0.2055, 0.4051], ["Ge", "4d", 0, 0.3239, 0.7286]], "relaxed_in": "r²SCAN", "starting_structure": "a measured one from the Crystallography Open Database"}, "values": {"seebeck_coefficient_microvolt_per_K": null}, "ground_state": {"method": "r²SCAN", "program": "dft", "energy_above_hull_meV_per_atom": 0, "magnetic_order": "none"}, "notes_on_the_results": {"notes": ["The interpolation misses further points by about 12 meV and puts a band edge 123 meV beyond every calculated level, which is more than our check allows. So the figures are only a guide, and aren't counted as this crystal's values.", "The bands are r²SCAN's, corrected by a fit to HSE06's own levels at 46 k-points. Near the edges the fit misses a point that is left out of it by about 7 meV, on average.", "The bands have an overlap of 3.74 eV, against an overlap of 3.26 eV in r²SCAN with spin–orbit coupling. A narrow gap or an overlap can change much with the method, and these results with it.", "Within 0.3 eV of their bottom, the conduction bands have minima at a point near k = (0.39, 0, 0.01) (2 valleys, in one spin–orbit branch) and at a point near k = (0.35, 0, 0) (2 valleys, in one spin–orbit branch, 0.24 eV higher). Here k is in the reciprocal axes of the conventional cell. Valleys with a barrier of under 15 meV between them count as one. Where the coupling parts the spins, a valley that is named for a point may lie beside it.", "BoltzTraP2 interpolated the bands from 844 k-points that symmetry leaves distinct, and misses further points in and around the overlap by about 12 meV.", "If the real crystal has a gap, even HSE06 may leave it too narrow or closed, since the structure was relaxed without one, which can move the bonds that set it.", "The undoped crystal's own electrons and holes change the coefficient by 10 μV/K or more up to 10²¹ per cm³ at 300 K, up to 10²¹ at 600 K and up to 10²¹ at 900 K, and the second set's often at heavier doping and lower temperature too. Those values, of which some even have their sign reversed, hang on the overlap, and on giving electrons and holes the same relaxation time.", "The undoped values hang on the overlap, and the coefficient above all on the assumption that electrons and holes have the same relaxation time. At 300, 600 and 900 K the two sets disagree even in its sign, so the bands alone don't settle it.", "No doping that was calculated gives the coefficient the carriers' own sign, so they have no power factor.", "The remaining notes are on the crystal's structure and ground state.", "Learned potentials relaxed some other structures of this formula and put them higher, and DFT didn't calculate them, so one may still be lower."]}, "run_times": {"this_property": ["r²SCAN+SOC single point with band energies, 11 runs (6 atoms, 500 k-points): from 14 s (bands at 12 k-points) to 30 s (bands at 131 k-points) on 16 vCPUs (AMD EPYC), summing to 4.1 min.", "Gaussian-process model of a hybrid's correction to the bands, 3 runs: 1 s each on 4 vCPUs (Intel Xeon), summing to 3 s.", "HSE06+SOC single point with band energies, 2 runs (6 atoms, 45 k-points, light settings): 59 s (bands at 19 k-points) and 67 s (bands at 15 k-points) on 16 vCPUs (AMD EPYC).", "BoltzTraP2, band interpolation and Boltzmann transport (6 atoms, 16 bands, 844 irreducible k-points): 36 s on 4 vCPUs (Intel Xeon).", "BoltzTraP2, band interpolation and search for valleys (6 atoms, 16 bands, 844 irreducible k-points): 24 s on 4 vCPUs (Intel Xeon).", "Together these used 1.7 vCPU-hours."]}}